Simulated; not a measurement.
{"film": "Ru", "face": "Ru(0001)", "precursor": "Ru(dmbd)(CO)3", "co_reactants": ["N2H4"], "abbreviations": {"dmbd": "2,3-dimethylbutadiene, C6H10"}, "about": "A calculated cycle of thermal atomic layer deposition (ALD), in growth on one face of the film itself, so it says nothing of nucleation on another material. Its values are calculated, and use a measurement only where they say so. The precursor and the process may never have been tried, and volatility wasn't calculated. * marks an adsorbed species, (g) a gas and (s) a solid. Formulas show which atoms are joined, and no multiple bonds.", "caveat": "In rev-vdW-DF2's tests of this slab with Cl, CO and an adatom, a finer k-mesh than the energies' moved an energy of adsorption by up to 0.01 eV (0.5%), a wider cell (where the site was the same) by 0.01 eV (0.6%), and more held layers by 0.07 eV (3.3%), where the percentages are of those energies' mean size.", "series": ["Thermal ALD on Ru(0001) with N2H4, in which the metal's precursor changes", "Thermal ALD on Ru(0001) from Ru(dmbd)(CO)3, in which the co-reactant changes", "Thermal ALD from Ru(dmbd)(CO)3 and N2H4, in which the film or its face changes"], "conditions": "Ru(dmbd)(CO)3 at 10 Pa for 2 s, then N2H4 at 100 Pa for 10 s, each followed by 5 s in vacuum.", "method": {"slab": "The slab was cut from the crystal at rev-vdW-DF2's lattice (a = 2.711, c = 4.276 Å), and is 6.4 Å thick, with its lowest 50% of atoms held.", "dft": "Plane-wave PAW DFT in our DFT code. Each adsorbed fragment and each step was calculated alone on a slab about 11 to 14 Å wide. Learned potentials proposed poses and paths, and rev-vdW-DF2 gave the structures and the adsorbates' harmonic vibrations. r²SCAN+rVV10, optB88-vdW and RPBE are single points on those. optB88-vdW is close kin to rev-vdW-DF2, so their agreement shows little. RPBE has no dispersion, and can leave a molecule unbound on those structures, which acts as a false barrier to its landing, so its kinetics means little for bulky precursors.", "network": "The steps were listed by rule: the loss of each ligand, the scissions of small fragments, chosen transfers of H and of ligands, and the ways to volatile products. A step outside that list may be faster. A metal complex or silane that any of our cycles doses is taken only in the pose in which it lands, even where a step makes it on the face. Some have a form that is lower by 0.2 to about 2 eV, so such a step can be far too slow. A larger ligand breaks down only by the one or two routes that a rough search with the learned potential PET-MAD found easiest, and takes H in one order. That choice matters: for one Ru precursor, adding other cycles' carbon fragments cut the growth 7 to 600 times, and the precursor's own deposition thousands of times.", "rates": "Harmonic transition-state theory, on the adsorbates' own modes less a saddle's lowest, with those under 50 cm⁻¹ raised to that, and ideal gases with their full entropy. There's no tunnelling, and equivalent paths count once. Diffusion and a molecule's landing in its adsorbed state are assumed to have no barrier. An atom joins or leaves a solid, with no barrier, as a bare adatom. On a flat face a lone one usually lies well above the solid, so the last ligand may leave more easily at a real step or island. A metal atom can also do so with one of the face's O, as at a kink, and in a further run with one halogen. Either can give etching, which may or may not be real. Where DFT's layers of a compound film's own elements, or of Al or Zn, gather into islands, atoms also pass straight between those and the solids, which can speed etching as well as growth, though a step's values are a lone adatom's. Other atoms first have to leave theirs.", "simulation": "Our own mean-field rate equations, with 15 sites a nm² and nothing fitted to measurements, ran from the clean face for up to 100 cycles. Residues can go on building up for thousands, so even a growth that isn't marked as still changing may later fall, or stop. By-products never return, one with a metal, Si or B but no C or H leaves no faster than its vapour pressure in that functional allows (where it isn't also a reactant, and the calculated solids and 100 Pa of O2 can make it up; RPBE's is often many powers of ten above the others', and can give false etching), and the face keeps its structure. In a cycle, residues stay on top and block the face, and a solid that their chemical potentials favour is only noted. The precursor was also run by itself, on the steps that all its cycles on this face share, and once more with its metal's carbides, nitrides, oxides and phosphides free to grow and one atomic layer of the film within reach. Any carbon of its own can also become graphite, with no barrier, in a third such run, and in no other. In those three its own O, and its N except on a nitride, are crowded as its other fragments are. No other solid has a surface of its own, so the model can miss the growth of an oxide that ends a real window. The cycles ended sooner only where they repeated exactly, or were very slow to integrate. Any others are marked as still changing if their deposit varied by over 5% plus 0.005 atoms a nm² in the last 30, unless they swing. A swing's mean can depend on the time steps. Bare foreign adatoms that are under 1e-20 a site name no solid, unless the face also holds islands of them, or bare carbon chains.", "crowding": "A fragment's binding weakens as in DFT's layers of it, or of one with the same two or more atoms other than H, and steeply beyond the densest, which a small cell can make too sharp for a large ligand. Any other, and NH3, is raised by the layer's spreading pressure times its van der Waals footprint, and if it's volatile by at most its binding. Any attraction in DFT's layers is left out, unless single atoms gather into islands. A gas with a calculated vapour pressure counts as volatile above 1e-4 Pa, a sharp switch that can itself start or stop the growth. Only this cycle's own layers lend their curves, so another cycle on this face may crowd the same fragment differently. A molecule that may lie on top of the layer takes almost no room, so one that evaporates slowly can pile up past a layer. A metal complex's saddle is raised as its reactants are, and any other by the mean of its two sides. There are no hydrogen bonds between unlike species, so NH3 and H2O are hindered too much. In 5678 of our rev-vdW-DF2 calculations of a fragment or a saddle in a layer of another, made after this rule was chosen, the mean rise was 0.52 eV, and 0.80 eV by this rule, whose mean error was 0.50 eV (77% of the rises' mean size). 40% of those layers were of O, CO, Cl or F, and 75% on pure metals. A full layer can jam, since a step's products need their whole size in it, which can give a false lack of growth. Growth can be very sensitive to those sizes: making one residue 7% smaller cut one cycle's a hundredfold, and giving fragments that differ only in H their own sizes, in place of one, moved some onsets by over 200 K, in several functionals alike. The model also assumes that H crowds only H, that bare metal atoms crowd only each other, that a co-reactant's own O, N, halogen, Si, B, Al or Zn species crowd only each other (but for O beside a halide or oxide precursor), and that all the rest crowd each other. In DFT's layers those groups do crowd each other. The assumption stands in for a real layer's defects and for reactions on top of it, so the groups' amounts can add up to more than a real face holds. One further run has a single group. Where a layer was calculated in two cells, and its lone fragment binds more strongly in the wider one than in the narrower, that gain is left out, as is any smaller repulsion."}, "checks_against_measurements": ["This model missed our pass mark against published processes (70% of each outcome right, and temperatures within 50 K, better than guessing their median and 75% in order). So did an earlier version, whose cases guided its changes. It ran at its own doses, on flat faces, and is fitted to no case, but wasn't built blind to any. Growth counted, self-limited or not, at any temperature that the paper tried, unless one foreign solid stayed favoured. The figures are rev-vdW-DF2's. Its new cases are too few for a pass. Of 6 processes that grew the metal, it grew it in 3, but all of those are just old cases with one more dose. In 6 that grew an oxide or a nitride, it grew no metal, but nothing else either. For 7 precursors, its temperatures of decomposition were a mean 219 K from the published ones (42% of the absolute temperature; +162 K with its sign), or 120 K (23%; +40 K) if their carbon can become graphite, against 85 K for guessing their median. Many of the published ones are only upper bounds, and one is disputed. On the old cases, which are no test of the changes, it grew the metal in 19 of the 24 that did (RPBE in 4, and rev-vdW-DF2 in 2 if every adsorbate crowds every other), and wrongly in 3 of the 11 that didn't. It was off by 78 K (16%; +58 K) in 18 lowest reported temperatures of growth, against 47 K for guessing, and by 267 K (50%; +255 K) in 8 of decomposition, or 126 K (24%; +37 K) with graphite, against 86 K. Temperatures outside 50 to 650 °C count as those ends, and without graphite 9 of the 15 precursors didn't decompose below 650 °C. Most of the processes that grew the metal burn the ligands of Ru, Rh or Ir, and none confirms the model's growth from a chloride, or of a silicide or an aluminide.", "Against the tabulated enthalpies of 26 whole reactions of 12 precursors (halides, carbonyls and RuO₄), for each molecule of precursor, the mean absolute error was 1.57 eV (47% of the mean size) in rev-vdW-DF2, 1.59 (47%) in r²SCAN+rVV10, 1.94 (57%) in optB88-vdW and 1.76 (52%) in RPBE. Every one was too far uphill in every method, so the methods' spread doesn't show this error. VASP repeated three of them in all but RPBE, and was a further 0.05 to 0.36 eV uphill (2% to 13% of the error). In rev-vdW-DF2, 93 differences between them of over 0.3 eV (5.1 on average) were 15% off, and 95% had the right sign. So rev-vdW-DF2 missed our pass mark (0.5 eV and 15%). For 3 that burn two precursors' ligands, the mean absolute error was 5.53 eV (8.9% of the mean size) in rev-vdW-DF2, 4.46 (7.1%) in r²SCAN+rVV10, 5.67 (9.1%) in optB88-vdW and 4.88 (7.8%) in RPBE. So rev-vdW-DF2 missed our pass mark (the same).", "Against 15 barriers of small molecules on Ru, Rh, Ir and NiAl, derived from measurements (three are those of functionals that match molecular beams, one of them RPBE), the mean absolute error was 0.41 eV (46% of the mean size) in rev-vdW-DF2, 0.50 (55%) in r²SCAN+rVV10, 0.35 (39%) in optB88-vdW and 0.16 (18%) in RPBE. On average rev-vdW-DF2 put the 7 from the gas 0.56 eV (77%) too low, the 5 splittings on the surface 0.29 eV (31%) too low and the 3 recombinations 0.28 eV (22%) too high. In rev-vdW-DF2, 29 differences between them of over 0.2 eV (0.87 on average) were 58% off, and 86% had the right sign. So rev-vdW-DF2 missed our pass mark (0.2 eV and 25%, with differences under 50% off and 85% right in sign). RPBE met it. Trends between faces are barely tested. No measured case had a halogen, a precursor or a large ligand, or was on Mo or a silicide.", "Against 9 binding energies of H, O and small molecules on Ru, Rh and Ir, derived from measurements, the mean absolute error was 0.33 eV (29% of the mean size) in rev-vdW-DF2, 0.49 (43%) in r²SCAN+rVV10, 0.33 (29%) in optB88-vdW and 0.29 (25%) in RPBE. In rev-vdW-DF2, all of them were too strong. RPBE's error is mostly that of NH₃ and two alkanes, which it binds too weakly or not at all. In rev-vdW-DF2, 7 differences between them of over 0.2 eV (0.61 on average) were 25% off, and 100% had the right sign. So rev-vdW-DF2 missed our pass mark (0.2 eV and 25%, with differences under 50% off and 85% right in sign). Trends between faces are barely tested. No measured case had a halogen, a precursor or a large ligand, or was on Mo or a compound."], "this_network": {"fragments": 72, "steps": {"with a saddle": 103, "with no saddle on their lowest proposed path": 4, "with an estimated top": 3}, "layers": 17}, "how_steps_are_given": "Each functional's list is the reaction energy and the barrier (electronic, in eV), and log10 of the rate constant per second at 200, 300 and 400 °C. All are for the bare face, and count from reactants that lie apart, so crowding changes them. A rate is the constant times each reactant's coverage, and a landing's is for one site at its dose's pressure. The bonds and the prefactor are rev-vdW-DF2's, and the prefactor goes with the electronic barrier at 300 °C. The lists of fastest steps rank only scissions, chosen transfers and desorption, and not additions or most other reverse steps, which may be faster.", "cycle": {"simulation": "rev-vdW-DF2's at 375 °C", "outcome": "self-limited growth", "its last cycle's balance for each Ru atom, to two figures, without traces but with side reactions, which an endless supply of gas can make huge": "Ru(dmbd)(CO)3(g) + 29 N2H4(g) → Ru(s) + 2.6 NHNH(g) + 5.9 HCN(g) + 3 CO(g) + 58 H2(g) + 24 N2(g)", "route": "One closed route along that cycle's net flows, for one unit of Ru. Others run beside it, so its net reaction needn't be the balance.", "net": {"reaction": "Ru(dmbd)(CO)3(g) + 3 N2H4(g) → Ru(s) + 6 HCN(g) + 3 CO(g) + 8 H2(g)", "electronic energy, and free energy at 200, 300 and 400 °C with each gas at 1 bar, in eV": {"rev-vdW-DF2": [10.63, -0.28, -2.08, -3.89], "r²SCAN+rVV10": [11.93, 1.02, -0.77, -2.59], "optB88-vdW": [9.96, -0.95, -2.74, -4.56], "RPBE": [9.13, -1.78, -3.58, -5.39]}, "agreement": "The functionals agree on the sign at 300 °C, where they differ by up to 2.81 eV, or 123% of its mean size.", "by_other_methods": {"about": "Enthalpy at 298 K, partly from measurement. The gases and the solid's free atoms are in each method, in Gaussians, with rev-vdW-DF2's vibrations. The atoms condense by their elements' measured enthalpies of sublimation (CRC Handbook, 2000), and a compound forms from its elements in rev-vdW-DF2. It has no spin–orbit coupling, whose lowering of a heavy atom would put deposition further downhill. No rate or simulation uses it. Against the tabulated enthalpies of 12 reductions of gaseous halides and oxides by H₂, the mean absolute error was 0.46 eV (20% of the mean size) in ωB97M-V, 0.55 (23%) in ωB97M(2) and 0.35 (15%) in CCSD(T). So ωB97M-V missed our pass mark (0.5 eV and 15%). On the 26 reactions by which the slabs' methods were checked, the mean absolute error was 0.72 eV (21% of the mean size) in ωB97M-V, 0.85 (25%) in ωB97M(2) and 0.32 (9.4%) in CCSD(T). On the 3 that burn ligands, the mean absolute error was 1.68 eV (2.7% of the mean size) in ωB97M-V, 1.68 (2.7%) in ωB97M(2) and 0.32 (2.1%) in CCSD(T) (on the 1 that gave a value). No scored case had Rh or Ir.", "enthalpy_at_25_°C_eV": {"CCSD(T)": 6.53, "ωB97M-V": 7.0, "ωB97M(2)": 7.32}}}, "doses": [{"dose": "Ru(dmbd)(CO)3", "sum": "Ru(dmbd)(CO)3(g) → Ru(s) + CH3C(C)CCH* + 3 CO(g) + 3 H2(g) + 1/2 C2*", "steps": [{"step": "Ru(dmbd)(CO)3(g) → Ru(dmbd)(CO)3*", "rev-vdW-DF2": [-3.77, 0.0, 3.7, 3.7, 3.6], "r²SCAN+rVV10": [-4.39, 0.0, 3.7, 3.7, 3.6], "optB88-vdW": [-3.63, 0.0, 3.7, 3.7, 3.6], "RPBE": [-0.92, 0.0, 3.7, 3.7, 3.6]}, {"step": "Ru(dmbd)(CO)3* → Ru(CH3C(CH)C(CH2)CH3)(CO)3* + H*", "note": "Its top is the highest of several saddles.", "rev-vdW-DF2": [-0.33, 0.28, 12.8, 12.9, 13.0], "r²SCAN+rVV10": [-0.41, 0.17, 13.0, 13.1, 13.1], "optB88-vdW": [-0.18, 0.41, 11.4, 11.7, 12.0], "RPBE": [-0.36, 0.57, 9.6, 10.3, 10.8], "bonds_at_the_saddle": "C–H 1.59 Å", "log10_prefactor": 15.3}, {"step": "Ru(CH3C(CH)C(CH2)CH3)(CO)3* → Ru(CO)3* + CH3C(CH)C(CH2)CH3*", "rev-vdW-DF2": [-0.63, 0.07, 11.8, 12.0, 12.1], "r²SCAN+rVV10": [-0.69, 0.11, 11.4, 11.6, 11.8], "optB88-vdW": [-0.53, 0.0, 12.7, 12.7, 12.7], "RPBE": [-0.53, 0.0, 13.0, 13.1, 13.1], "bonds_at_the_saddle": "Ru–C 2.80 Å", "log10_prefactor": 12.6}, {"step": "CH3C(CH)C(CH2)CH3* → CH3C(C)C(CH2)CH3* + H*", "rev-vdW-DF2": [-0.33, 0.25, 11.4, 11.7, 12.0], "r²SCAN+rVV10": [-0.37, 0.25, 11.4, 11.8, 12.0], "optB88-vdW": [-0.31, 0.27, 11.2, 11.6, 11.8], "RPBE": [-0.33, 0.25, 11.4, 11.7, 12.0], "bonds_at_the_saddle": "C–H 1.59 Å", "log10_prefactor": 13.9}, {"step": "CH3C(C)C(CH2)CH3* → CH3C(C)C(CH)CH3* + H*", "rev-vdW-DF2": [-0.56, 0.18, 12.2, 12.4, 12.5], "r²SCAN+rVV10": [-0.62, 0.16, 12.5, 12.6, 12.7], "optB88-vdW": [-0.47, 0.27, 11.3, 11.6, 11.9], "RPBE": [-0.53, 0.21, 11.9, 12.1, 12.3], "bonds_at_the_saddle": "C–H 1.49 Å", "log10_prefactor": 14.0}, {"step": "CH3C(C)C(CH)CH3* → CH3C(C)CCH3* + CH*", "rev-vdW-DF2": [0.05, 0.79, 4.9, 6.4, 7.4], "r²SCAN+rVV10": [-0.07, 0.83, 4.5, 6.0, 7.1], "optB88-vdW": [0.05, 0.81, 4.8, 6.2, 7.3], "RPBE": [0.14, 0.83, 4.5, 6.0, 7.1], "bonds_at_the_saddle": "C–C 1.94 Å", "log10_prefactor": 13.3}, {"step": "Ru(CO)3* → Ru(CO)2* + CO*", "note": "Its top isn't a converged saddle, but is held where a learned potential's was.", "rev-vdW-DF2": [-0.11, 0.21, 11.0, 11.3, 11.6], "r²SCAN+rVV10": [-0.18, 0.24, 10.7, 11.1, 11.4], "optB88-vdW": [-0.08, 0.23, 10.8, 11.2, 11.5], "RPBE": [-0.05, 0.26, 10.4, 10.9, 11.2], "log10_prefactor": 13.2}, {"step": "CH3C(C)CCH3* → CH3C(C)CCH2* + H*", "rev-vdW-DF2": [-0.33, 0.33, 10.5, 10.9, 11.2], "r²SCAN+rVV10": [-0.35, 0.35, 10.2, 10.7, 11.1], "optB88-vdW": [-0.26, 0.41, 9.7, 10.2, 10.7], "RPBE": [-0.22, 0.42, 9.6, 10.2, 10.6], "bonds_at_the_saddle": "C–H 1.55 Å", "log10_prefactor": 13.8}, {"step": "CH3C(C)CCH2* → CH3C(C)CCH* + H*", "rev-vdW-DF2": [-0.32, 0.38, 10.3, 10.9, 11.2], "r²SCAN+rVV10": [-0.39, 0.34, 10.7, 11.2, 11.5], "optB88-vdW": [-0.21, 0.48, 9.3, 10.0, 10.5], "RPBE": [-0.26, 0.42, 9.9, 10.5, 10.9], "bonds_at_the_saddle": "C–H 1.52 Å", "log10_prefactor": 14.2}, {"step": "Ru(CO)2* → Ru(CO)* + CO*", "rev-vdW-DF2": [0.18, 0.41, 9.1, 9.9, 10.5], "r²SCAN+rVV10": [0.25, 0.51, 8.0, 9.0, 9.7], "optB88-vdW": [0.07, 0.33, 10.0, 10.6, 11.1], "RPBE": [-0.23, 0.13, 12.1, 12.4, 12.6], "bonds_at_the_saddle": "Ru–O 3.27 Å", "log10_prefactor": 13.5}, {"step": "Ru(CO)* → Ru* + CO*", "rev-vdW-DF2": [-0.19, 0.27, 10.0, 10.5, 10.9], "r²SCAN+rVV10": [-0.21, 0.27, 9.9, 10.5, 10.8], "optB88-vdW": [-0.22, 0.26, 10.1, 10.5, 10.9], "RPBE": [-0.22, 0.31, 9.6, 10.2, 10.6], "bonds_at_the_saddle": "Ru–C 2.84 Å", "log10_prefactor": 12.9}, {"step": "CO* → CO(g)", "times": "3", "rev-vdW-DF2": [2.03, 2.03, -5.3, -1.7, 0.8], "r²SCAN+rVV10": [2.22, 2.22, -7.3, -3.4, -0.6], "optB88-vdW": [1.99, 1.99, -4.8, -1.3, 1.1], "RPBE": [1.65, 1.65, -1.2, 1.7, 3.7], "log10_prefactor": 16.2}, {"step": "2 CH* → C2H2*", "times": "1/2", "rev-vdW-DF2": [0.42, 1.22, -0.2, 2.1, 3.7], "r²SCAN+rVV10": [0.53, 1.34, -1.6, 1.0, 2.7], "optB88-vdW": [0.45, 1.23, -0.4, 2.0, 3.6], "RPBE": [0.38, 1.17, 0.3, 2.5, 4.1], "bonds_at_the_saddle": "C–C 2.09 Å", "log10_prefactor": 12.8}, {"step": "C2H2* → CHC* + H*", "times": "1/2", "rev-vdW-DF2": [-0.07, 0.68, 7.3, 8.3, 9.1], "r²SCAN+rVV10": [-0.15, 0.65, 7.6, 8.6, 9.4], "optB88-vdW": [-0.02, 0.73, 6.7, 7.9, 8.8], "RPBE": [-0.01, 0.74, 6.6, 7.8, 8.7], "bonds_at_the_saddle": "C–H 1.59 Å", "log10_prefactor": 14.3}, {"step": "CHC* → C2* + H*", "times": "1/2", "rev-vdW-DF2": [0.48, 1.31, 0.7, 2.9, 4.5], "r²SCAN+rVV10": [0.42, 1.31, 0.7, 2.9, 4.5], "optB88-vdW": [0.52, 1.35, 0.3, 2.6, 4.2], "RPBE": [0.55, 1.37, 0.0, 2.4, 4.0], "bonds_at_the_saddle": "C–H 1.60 Å", "log10_prefactor": 14.4}, {"step": "2 H* → H2*, with no saddle by assumption", "times": "3", "note": "Many starts of H2* fell apart as they relaxed on the learned potential PET-MAD, so the simulation lets it split and rejoin with no saddle, beside any path that has one. DFT didn't test that.", "reaction_energy_eV": {"rev-vdW-DF2": 0.71, "r²SCAN+rVV10": 0.77, "optB88-vdW": 0.67, "RPBE": 0.66}}, {"step": "H2* → H2(g)", "times": "3", "rev-vdW-DF2": [0.52, 0.52, 9.1, 9.9, 10.5], "r²SCAN+rVV10": [0.69, 0.69, 7.3, 8.5, 9.3], "optB88-vdW": [0.44, 0.44, 9.9, 10.6, 11.1], "RPBE": [0.28, 0.28, 11.6, 12.0, 12.3], "log10_prefactor": 14.5}, {"step": "Ru* → Ru(s)", "reaction_energy_eV": {"rev-vdW-DF2": -1.34, "r²SCAN+rVV10": -1.37, "optB88-vdW": -1.26, "RPBE": -1.24}}]}, {"dose": "N2H4", "sum": "CH3C(C)CCH* + 3 N2H4(g) + 1/2 C2* → 6 HCN(g) + 5 H2(g)", "steps": [{"step": "CH3C(C)CCH* → CH3CC* + CHC*", "rev-vdW-DF2": [0.06, 1.25, 0.7, 2.9, 4.5], "r²SCAN+rVV10": [-0.05, 1.25, 0.6, 2.9, 4.5], "optB88-vdW": [0.12, 1.32, 0.0, 2.3, 4.0], "RPBE": [0.09, 1.33, -0.2, 2.2, 3.9], "bonds_at_the_saddle": "C–C 1.92 Å", "log10_prefactor": 13.9}, {"step": "N2H4(g) → N2H4*", "times": "3", "rev-vdW-DF2": [-1.74, 0.0, 5.2, 5.1, 5.1], "r²SCAN+rVV10": [-1.91, 0.0, 5.2, 5.1, 5.1], "optB88-vdW": [-1.68, 0.0, 5.2, 5.1, 5.1], "RPBE": [-0.78, 0.0, 5.2, 5.1, 5.1]}, {"step": "CH3CC* → CH3C* + C*", "rev-vdW-DF2": [-0.33, 0.95, 3.1, 4.8, 6.0], "r²SCAN+rVV10": [-0.43, 0.98, 2.9, 4.6, 5.9], "optB88-vdW": [-0.35, 0.95, 3.2, 4.9, 6.1], "RPBE": [-0.28, 0.96, 3.0, 4.7, 5.9], "bonds_at_the_saddle": "C–C 2.07 Å", "log10_prefactor": 13.2}, {"step": "N2H4* → 2 NH2*", "times": "3", "rev-vdW-DF2": [-1.65, 0.31, 10.5, 11.0, 11.3], "r²SCAN+rVV10": [-1.76, 0.4, 9.5, 10.2, 10.6], "optB88-vdW": [-1.67, 0.26, 11.0, 11.4, 11.7], "RPBE": [-1.59, 0.29, 10.7, 11.1, 11.4], "bonds_at_the_saddle": "N–N 1.89 Å", "log10_prefactor": 13.7}, {"step": "CH3C* → CH2C* + H*", "rev-vdW-DF2": [-0.1, 0.47, 8.3, 8.9, 9.4], "r²SCAN+rVV10": [-0.18, 0.42, 8.8, 9.3, 9.8], "optB88-vdW": [-0.01, 0.56, 7.3, 8.1, 8.7], "RPBE": [0.08, 0.64, 6.5, 7.5, 8.2], "bonds_at_the_saddle": "C–H 1.61 Å", "log10_prefactor": 13.1}, {"step": "CH2C* → CHC* + H*", "rev-vdW-DF2": [-0.1, 0.81, 6.2, 7.5, 8.4], "r²SCAN+rVV10": [-0.18, 0.77, 6.6, 7.8, 8.7], "optB88-vdW": [0.03, 0.94, 4.8, 6.3, 7.4], "RPBE": [0.05, 0.93, 4.9, 6.4, 7.4], "bonds_at_the_saddle": "C–H 1.48 Å", "log10_prefactor": 14.6}, {"step": "NH2* → NH* + H*", "times": "6", "rev-vdW-DF2": [-0.68, 0.69, 7.2, 8.2, 9.0], "r²SCAN+rVV10": [-0.77, 0.69, 7.2, 8.2, 9.0], "optB88-vdW": [-0.62, 0.75, 6.6, 7.7, 8.5], "RPBE": [-0.55, 0.79, 6.1, 7.3, 8.2], "bonds_at_the_saddle": "N–H 1.36 Å", "log10_prefactor": 14.3}, {"step": "NH* → H* + N*", "times": "6", "rev-vdW-DF2": [-0.18, 1.07, 3.3, 5.1, 6.3], "r²SCAN+rVV10": [-0.25, 1.1, 3.0, 4.8, 6.1], "optB88-vdW": [-0.13, 1.12, 2.9, 4.7, 6.0], "RPBE": [-0.15, 1.09, 3.2, 5.0, 6.2], "bonds_at_the_saddle": "N–H 1.44 Å", "log10_prefactor": 14.5}, {"step": "CHC* → CH* + C*", "times": "5/2", "rev-vdW-DF2": [-0.3, 1.04, 2.1, 3.9, 5.3], "r²SCAN+rVV10": [-0.41, 1.07, 1.8, 3.7, 5.1], "optB88-vdW": [-0.32, 1.03, 2.2, 4.0, 5.4], "RPBE": [-0.26, 1.05, 2.0, 3.9, 5.2], "bonds_at_the_saddle": "C–C 2.12 Å", "log10_prefactor": 13.1}, {"step": "CH* → C* + H*", "times": "5/2", "rev-vdW-DF2": [0.05, 0.84, 5.2, 6.6, 7.6], "r²SCAN+rVV10": [-0.04, 0.82, 5.4, 6.8, 7.8], "optB88-vdW": [0.11, 0.9, 4.6, 6.1, 7.2], "RPBE": [0.12, 0.9, 4.7, 6.2, 7.2], "bonds_at_the_saddle": "C–H 1.62 Å", "log10_prefactor": 14.1}, {"step": "C2* + H* → CHC*", "times": "1/2", "rev-vdW-DF2": [-0.48, 0.82, 4.7, 6.3, 7.4], "r²SCAN+rVV10": [-0.42, 0.89, 4.1, 5.7, 6.9], "optB88-vdW": [-0.52, 0.83, 4.7, 6.3, 7.3], "RPBE": [-0.55, 0.82, 4.8, 6.3, 7.4], "bonds_at_the_saddle": "C–H 1.60 Å", "log10_prefactor": 13.5}, {"step": "C* + N* → CN*", "times": "6", "rev-vdW-DF2": [0.95, 2.32, -10.8, -6.6, -3.6], "r²SCAN+rVV10": [1.06, 2.52, -13.0, -8.4, -5.1], "optB88-vdW": [0.9, 2.32, -10.9, -6.6, -3.6], "RPBE": [0.79, 2.24, -10.0, -5.8, -2.9], "bonds_at_the_saddle": "C–N 1.90 Å", "log10_prefactor": 13.8}, {"step": "CN* + H* → HCN*", "times": "6", "rev-vdW-DF2": [0.1, 0.85, 4.3, 5.9, 7.0], "r²SCAN+rVV10": [0.2, 0.9, 3.7, 5.4, 6.6], "optB88-vdW": [0.11, 0.86, 4.2, 5.8, 6.9], "RPBE": [0.16, 0.84, 4.4, 6.0, 7.1], "bonds_at_the_saddle": "C–H 1.47 Å", "log10_prefactor": 13.4}, {"step": "HCN* → HCN(g)", "times": "6", "rev-vdW-DF2": [2.05, 2.05, -4.6, -0.9, 1.7], "r²SCAN+rVV10": [2.3, 2.3, -7.3, -3.1, -0.2], "optB88-vdW": [1.86, 1.86, -2.7, 0.7, 3.1], "RPBE": [1.21, 1.21, 4.3, 6.4, 8.0], "log10_prefactor": 17.1}, {"step": "2 H* → H2*, with no saddle by assumption", "times": "5", "values": "as above"}, {"step": "H2* → H2(g)", "times": "5", "values": "as above"}]}]}, "competing_reactions": {"fastest_steps_of_each_reactant_and_ligand": {"Ru(dmbd)(CO)3*": [{"step": "Ru(dmbd)(CO)3* → Ru(CH3C(CH)C(CH2)CH3)(CO)3* + H*", "values": "as above"}, {"step": "Ru(dmbd)(CO)3* → Ru(dmbd)(CO)2* + CO*", "rev-vdW-DF2": [-0.43, 0.2, 10.1, 10.6, 10.9], "r²SCAN+rVV10": [-0.44, 0.17, 10.5, 10.9, 11.1], "optB88-vdW": [-0.41, 0.27, 9.4, 10.0, 10.4], "RPBE": [-0.95, 0.0, 12.6, 12.6, 12.6], "bonds_at_the_saddle": "Ru–C 2.49 Å", "log10_prefactor": 12.4}, {"step": "Ru(dmbd)(CO)3* → Ru(CO)3* + dmbd*", "note": "Its top isn't a converged saddle, but is held where a learned potential's was.", "rev-vdW-DF2": [-0.54, 0.3, 2.7, 4.3], "r²SCAN+rVV10": [-0.63, 1.33, -0.3, 2.1, 3.9], "optB88-vdW": [-0.34, 1.31, -0.1, 2.3, 4.0], "RPBE": [-0.5, 1.12, 1.9, 4.0, 5.4], "log10_prefactor": 13.8}, {"step": "Ru(dmbd)(CO)3* → Ru(dmbd)(CO)3(g)", "rev-vdW-DF2": [3.77, 3.77, -20.1, -13.1, -8.2], "r²SCAN+rVV10": [4.39, 4.39, -26.7, -18.5, -12.8], "optB88-vdW": [3.63, 3.63, -18.7, -11.9, -7.1], "RPBE": [0.92, 0.92, 10.2, 12.0, 13.1], "log10_prefactor": 20.1}], "N2H4*": [{"step": "N2H4* → 2 NH2*", "values": "as above"}, {"step": "N2H4* → NH2NH* + H*", "rev-vdW-DF2": [-0.74, 0.86, 6.3, 7.6, 8.4], "r²SCAN+rVV10": [-0.81, 0.93, 5.6, 7.0, 7.9], "optB88-vdW": [-0.68, 0.9, 5.9, 7.2, 8.2], "RPBE": [-0.61, 0.92, 5.7, 7.1, 8.0], "bonds_at_the_saddle": "N–H 1.53 Å", "log10_prefactor": 15.1}, {"step": "N2H4* → N2H4(g)", "rev-vdW-DF2": [1.74, 1.74, -0.6, 2.4, 4.5], "r²SCAN+rVV10": [1.91, 1.91, -2.5, 0.9, 3.2], "optB88-vdW": [1.68, 1.68, 0.0, 2.9, 5.0], "RPBE": [0.78, 0.78, 9.5, 10.8, 11.7], "log10_prefactor": 17.7}], "dmbd*": [{"step": "dmbd* → CH3C(CH)C(CH2)CH3* + H*", "rev-vdW-DF2": [-0.42, 0.22, 11.9, 12.1, 12.3], "r²SCAN+rVV10": [-0.47, 0.22, 11.8, 12.1, 12.3], "optB88-vdW": [-0.37, 0.27, 11.4, 11.7, 11.9], "RPBE": [-0.39, 0.25, 11.5, 11.8, 12.0], "bonds_at_the_saddle": "C–H 1.56 Å", "log10_prefactor": 14.0}, {"step": "dmbd* → dmbd(g)", "rev-vdW-DF2": [2.54, 2.54, -9.0, -4.2, -0.8], "r²SCAN+rVV10": [2.95, 2.95, -13.4, -7.8, -3.9], "optB88-vdW": [2.28, 2.28, -6.2, -1.9, 1.1], "RPBE": [0.68, 0.68, 10.8, 12.2, 13.1], "log10_prefactor": 18.2}], "CO*": [{"step": "CO* → CO(g)", "values": "as above"}, {"step": "CO* → C* + O*", "rev-vdW-DF2": [-0.25, 2.03, -8.7, -5.1, -2.5], "r²SCAN+rVV10": [-0.44, 2.07, -9.1, -5.4, -2.8], "optB88-vdW": [-0.18, 2.13, -9.8, -5.9, -3.2], "RPBE": [0.21, 2.42, -12.9, -8.5, -5.4], "bonds_at_the_saddle": "C–O 1.77 Å", "log10_prefactor": 12.8}]}, "the_precursor_alone": {"about": "One dose and purge of the precursor on the clean face at 400 °C, in rev-vdW-DF2's simulation.", "gases_given_off_less_taken_up_per_nm2": {"H2(g)": 8.7, "CO(g)": 8.7, "Ru(dmbd)(CO)3(g)": -2.9, "C2H2(g)": 0.25}, "left_on_each_nm2": {"CH3C(C)CCH*": 2.7, "C2*": 1.5, "CH*": 0.096, "CHC*": 0.061}, "one_of_its_routes": "Ru(dmbd)(CO)3(g) → Ru(s) + CH3C(C)CCH* + 1/2 C2H2(g) + 3 CO(g) + 5/2 H2(g)", "steps": [{"step": "Ru(dmbd)(CO)3(g) → Ru(dmbd)(CO)3*", "values": "as above"}, {"step": "Ru(dmbd)(CO)3* → Ru(CH3C(CH)C(CH2)CH3)(CO)3* + H*", "values": "as above"}, {"step": "Ru(CH3C(CH)C(CH2)CH3)(CO)3* → Ru(CO)3* + CH3C(CH)C(CH2)CH3*", "values": "as above"}, {"step": "CH3C(CH)C(CH2)CH3* → CH3C(C)C(CH2)CH3* + H*", "values": "as above"}, {"step": "CH3C(C)C(CH2)CH3* → CH3C(C)C(CH)CH3* + H*", "values": "as above"}, {"step": "CH3C(C)C(CH)CH3* → CH3C(C)CCH3* + CH*", "values": "as above"}, {"step": "Ru(CO)3* → Ru(CO)2* + CO*", "values": "as above"}, {"step": "CH3C(C)CCH3* → CH3C(C)CCH2* + H*", "values": "as above"}, {"step": "CH3C(C)CCH2* → CH3C(C)CCH* + H*", "values": "as above"}, {"step": "Ru(CO)2* → Ru(CO)* + CO*", "values": "as above"}, {"step": "Ru(CO)* → Ru* + CO*", "values": "as above"}, {"step": "CO* → CO(g)", "times": "3", "values": "as above"}, {"step": "2 CH* → C2H2*", "times": "1/2", "values": "as above"}, {"step": "C2H2* → C2H2(g)", "times": "1/2", "rev-vdW-DF2": [3.22, 3.22, -17.1, -11.2, -7.1], "r²SCAN+rVV10": [3.5, 3.5, -20.1, -13.7, -9.2], "optB88-vdW": [3.0, 3.0, -14.8, -9.3, -5.5], "RPBE": [2.42, 2.42, -8.7, -4.2, -1.1], "log10_prefactor": 17.1}, {"step": "2 H* → H2*, with no saddle by assumption", "times": "5/2", "values": "as above"}, {"step": "H2* → H2(g)", "times": "5/2", "values": "as above"}, {"step": "Ru* → Ru(s)", "values": "as above"}]}, "by_thermodynamics": {"about": "Each reactant's most favourable overall reaction by itself or with the film, whatever its rate, among the calculated solids and this network's gases, by rev-vdW-DF2's free energy at 300 °C.", "Ru(dmbd)(CO)3": {"reaction": "Ru(dmbd)(CO)3(g) → Ru(s) + 5 C(s) + 3/2 CO2(g) + 5/2 CH4(g)", "electronic energy, and free energy at 200, 300 and 400 °C with each gas at 1 bar, in eV": {"rev-vdW-DF2": [-3.3, -4.96, -5.27, -5.58], "r²SCAN+rVV10": [-3.36, -5.02, -5.33, -5.63], "optB88-vdW": [-3.24, -4.9, -5.21, -5.51], "RPBE": [-2.76, -4.42, -4.73, -5.03]}, "agreement": "The functionals agree on the sign at 300 °C, where they differ by up to 0.60 eV, or 12% of its mean size."}, "N2H4": {"reaction": "N2H4(g) → 2 H2(g) + N2(g)", "electronic energy, and free energy at 200, 300 and 400 °C with each gas at 1 bar, in eV": {"rev-vdW-DF2": [-0.21, -1.88, -2.13, -2.38], "r²SCAN+rVV10": [-0.06, -1.73, -1.98, -2.23], "optB88-vdW": [-0.34, -2.0, -2.25, -2.51], "RPBE": [-0.4, -2.07, -2.32, -2.57]}, "agreement": "The functionals agree on the sign at 300 °C, where they differ by up to 0.34 eV, or 16% of its mean size."}}, "decomposition_in_the_gas": {"method": "Single points in Gaussian bases in our DFT code, on PBE0-D3(BJ) structures, for the single steps that a search with the learned potential OrbMol-v2 found likeliest. Saddles have transition-state theory's rates, and bonds that break without one a ceiling, from rejoining at every collision. The rates are for 10 Pa of the vapour in 100 Pa of N2, and are forward ones alone, so less is lost where the products rejoin. Surfaces, chains and routes of several steps aren't counted, and can be far faster. Against 5 measured rates of silanes' and aluminium alkyls' eliminations at high pressure, the rates were off by a mean factor of 18.1 in ωB97M-V, 19.8 in PBE0-D3(BJ) and 86.0 in r²SCAN-D4. As free-energy barriers, in ωB97M-V, 8 differences between them of over 0.2 eV (0.68 on average) were 29% off, and 100% had the right sign. So ωB97M-V missed our pass mark (tenfold, with differences under 50% off and 85% right in sign). No transition metal's rate was checked, nor the slowing at low pressure. These rates aren't in the simulation.", "Ru(dmbd)(CO)3": {"fastest_at_400_°C": "Ru(dmbd)(CO)3 → Ru(dmbd)(CO)2 + CO", "log10 of a ceiling on the calculated channels' forward rate per second at 200, 300 and 400 °C": {"ωB97M-V": [0.7, 3.8, 5.8], "PBE0-D3(BJ)": [-1.4, 2.1, 4.5], "r²SCAN-D4": [-1.9, 1.7, 4.2], "ωB97M(2)": [-1.0, 2.4, 4.8], "CCSD(T)": [0.2, 3.4, 5.5]}}, "N2H4": {"fastest_at_400_°C": "N2H4 → 2 NH2", "doubts": ["The total lacks N2H4 → NHNH + H2, which has no rate but may be faster."], "log10 of a ceiling on the calculated channels' forward rate per second at 200, 300 and 400 °C": {"ωB97M-V": [-16.7, -11.6, -8.0], "PBE0-D3(BJ)": [-16.1, -11.1, -7.6], "r²SCAN-D4": [-13.5, -9.0, -5.9], "ωB97M(2)": [-16.8, -11.7, -8.1], "CCSD(T)": [-15.6, -10.7, -7.3]}}}}, "simulated_growth": {"about": "Simulated every 25 °C. Growth is the metal's atoms a nm² in the last cycle, and counts from 0.15. It's unlimited, as in chemical vapour deposition, if it's over 30 or if a dose of the precursor by itself still deposits over a quarter as much after 200 to 1,900 s of it, on the shared steps, which lack any traps or routes that this cycle's add. That deposit may then still be changing, by tenfold or more. What one reactant deposits otherwise is named at about that share, and etching is a net loss of the metal. Such rates assume an endless supply of gas. Self-limited growth needn't be saturated, since the cycle may clear the residues that stop a reactant by itself. A window is where growth is self-limited, the metal's share of the deposit is within 9 at.% of the film's, the precursor doesn't go on depositing with its residues, and no foreign solid is named. One is named only if it's favoured at the end of every dose (in unlimited growth, of the precursor's), among the elements and the incomplete set of compounds, nearly all binary, that were calculated. The face also has to hold over one atom a nm² of each of its foreign elements, even if only in whole ligands, so a solid may be favoured within a window too. Of several, the one that gains most for each of its atoms is named, though another may be more stable. Where the cycles swing, and no solid passes that test in all of them, one that passes it in over half of them is named. All four functionals put every checked deposition from a halide, a carbonyl or RuO4 too far uphill, by about half of its enthalpy's mean size, so a lack of growth, or etching, may be false even where they agree.", "doubt": "The precursor's carbon has no sink in the model's main runs, so any that stays shuts the face, and limits the growth by assumption. A lack of deposition by the precursor alone, or a window's upper end, is therefore no sign that it's stable. In the other limit, if its carbon can also become graphite with no barrier, which may be too easy, the precursor alone first goes on depositing at 275 °C in rev-vdW-DF2. Only bare C atoms and chains become graphite, so any other fragments can jam the face, and delay that by over 100 K. At 275 °C in RPBE the cycles don't settle, but swing, and their mean is given. Such swings need the model's uniform layer, and may not be real.", "rev-vdW-DF2": {"outcomes": {"50 to 275 °C": "no growth of Ru, with solid C favoured", "300 °C": "self-limited growth, with solid C favoured", "325 to 650 °C": "self-limited growth"}, "°C": [100, 150, 200, 250, 300, 350, 400], "Ru in a cycle": [0, 0, 0, 0, 2.9, 2.9, 3.0], "Ru from the precursor alone, with no sink for its carbon": [0.0057, 0, 0, 0, 0, 0, 0.035], "the same if its residues can form solids": [0.0057, 0, 0, 0, 0, 0, 0.06], "Ru from the precursor alone, if its residues can form solids, and its carbon graphite, with no barrier": [0.013, 0, 0, 0.0069, 3.7, 5.2, 38], "C left in broken ligands by its first dose": [9.9, 16, 17, 18, 17, 17, 17], "at_275_°C_where_the_cycles_give_no_growth": {"left_on_each_nm2": {"N*": 8.0, "CH3C(C)CCH*": 3.6, "CH*": 0.12}, "most_limiting_step": "C* + N* → CN*, in the dose and purge of N2H4. Its barrier on the bare face is 2.32 eV. Made ten times faster both ways, it raises the growth a few cycles later from 0.0014 to 2.4, the most of 31 tried that pile up no residue. Over the last 20 of 200 more cycles the mean growth is 2.4 with that haste, and 0.0014 without."}}, "r²SCAN+rVV10": {"outcomes": {"50 to 300 °C": "no growth of Ru, with solid C favoured", "325 to 350 °C": "self-limited growth, with solid C favoured", "375 to 525 °C": "self-limited growth", "550 to 650 °C": "self-limited growth; the precursor by itself deposits more if its residues can form RuC (which is unstable to its elements at 300 °C, and so stands for an impure film)"}, "°C": [100, 150, 200, 250, 300, 350, 400], "Ru in a cycle": [0, 0, 0, 0, 0, 2.9, 3.0], "Ru from the precursor alone, with no sink for its carbon": [0.008, 0, 0, 0, 0, 0, 0.0066], "Ru from the precursor alone, if its residues can form solids, and its carbon graphite, with no barrier": [0.0092, 0, 0, 0, 3.7, 4.0, 9.9], "C left in broken ligands by its first dose": [10, 12, 18, 18, 18, 17, 17], "at_300_°C_where_the_cycles_give_no_growth": {"left_on_each_nm2": {"N*": 8.3, "CH3C(C)CCH*": 3.6, "CH*": 0.21, "NH*": 0.2}, "most_limiting_step": "C* + N* → CN*, in the dose and purge of N2H4. Its barrier on the bare face is 2.52 eV. Made ten times faster both ways, it raises the growth a few cycles later from 0.00084 to 0.004, the most of 32 tried that pile up no residue. Over the last 20 of 200 more cycles the mean growth is 0.0032 with that haste, and 0.00079 without."}}, "optB88-vdW": {"outcomes": {"50 to 250 °C": "no growth of Ru, with solid C favoured", "275 °C": "self-limited growth, with solid C favoured", "300 to 550 °C": "self-limited growth", "575 to 650 °C": "self-limited growth; the precursor by itself deposits more if its residues can form RuC (which is unstable to its elements at 300 °C, and so stands for an impure film)"}, "°C": [100, 150, 200, 250, 300, 350, 400], "Ru in a cycle": [0, 0, 0, 0, 3.0, 3.0, 3.0], "Ru from the precursor alone, with no sink for its carbon": [0, 0, 0, 0, 0, 0.011, 0.17], "the same if its residues can form solids": [0, 0, 0, 0, 0, 0.012, 0.24], "Ru from the precursor alone, if its residues can form solids, and its carbon graphite, with no barrier": [0, 0, 0, 0, 3.6, 4.8, 28], "C left in broken ligands by its first dose": [10, 17, 17, 17, 17, 17, 17], "at_250_°C_where_the_cycles_give_no_growth": {"left_on_each_nm2": {"N*": 8.4, "CH3C(C)CCH*": 3.6}, "most_limiting_step": "C* + N* → CN*, in the dose and purge of Ru(dmbd)(CO)3. Its barrier on the bare face is 2.32 eV. Made ten times faster both ways, it raises the growth a few cycles later from 0.00044 to 0.0018, the most of 32 tried that pile up no residue. Over the last 20 of 200 more cycles the mean growth is 0.0016 with that haste, and 0.00044 without."}}, "RPBE": {"outcomes": {"50 to 275 °C": "no growth of Ru, with solid C favoured", "300 to 325 °C": "self-limited growth, with solid C favoured", "350 to 650 °C": "self-limited growth"}, "°C": [100, 150, 200, 250, 300, 350, 400], "Ru in a cycle": [0, 0, 0, 0.014, 0.26, 0.84, 1.0], "Ru from the precursor alone, with no sink for its carbon": [0, 0, 0, 0, 0, 0, 0], "Ru from the precursor alone, if its residues can form solids, and its carbon graphite, with no barrier": [0, 0, 0.59, 4.9, 51, 190, 560], "still_changing_in_the_last_cycle": "50 °C", "where_the_layer_swings_from_cycle_to_cycle_so_that_the_last_ones'_mean_is_given": "275 °C", "C left in broken ligands by its first dose": [6.9, 11, 12, 11, 8.9, 5.8, 4.1], "at_275_°C_where_the_cycles_give_no_growth": {"left_on_each_nm2": {"N*": 6.0, "C*": 3.7, "CN*": 0.12, "C2*": 0.084}}}, "rev-vdW-DF2, if every adsorbate crowds every other": {"50 to 275 °C": "no growth of Ru, with solid C favoured", "300 °C": "no growth of Ru", "325 °C": "no growth of Ru, with solid C favoured", "350 to 375 °C": "self-limited growth, with solid C favoured", "400 to 450 °C": "self-limited growth", "475 to 650 °C": "self-limited growth; the precursor by itself deposits more if its residues can form RuC (which is unstable to its elements at 300 °C, and so stands for an impure film)"}}, "one_simulated_cycle": {"about": "Cycle 3 of rev-vdW-DF2's simulation at 375 °C, on each nm². Only the largest amounts are given.", "doses": [{"dose": "Ru(dmbd)(CO)3", "gases_given_off_less_taken_up": {"CO(g)": 8.8, "H2(g)": 6.7, "HCN(g)": 4.5, "Ru(dmbd)(CO)3(g)": -2.9, "C2H2(g)": 0.12, "N2(g)": 0.075}, "left_after_its_purge": {"N*": 6.5, "CH3C(C)CCH*": 2.8, "C2*": 1.2, "CH*": 0.14, "CHC*": 0.1}}, {"dose": "N2H4", "gases_given_off_less_taken_up": {"H2(g)": 160, "N2H4(g)": -86, "N2(g)": 69, "HCN(g)": 13, "NHNH(g)": 7.8}, "left_after_its_purge": {"N*": 7.3, "CN*": 3.8}}]}, "simulated_window_up_to_400_°C": {"rev-vdW-DF2": "325 to 400 °C", "r²SCAN+rVV10": "375 to 400 °C", "optB88-vdW": "300 to 400 °C", "RPBE": "350 to 400 °C", "agreement": "All have one, and share 375 to 400 °C.", "rev-vdW-DF2, if every adsorbate crowds every other": "400 °C", "what the precursor's own deposition leaves of each window if its carbon can also become graphite with no barrier": {"rev-vdW-DF2": "none", "r²SCAN+rVV10": "none", "optB88-vdW": "none", "RPBE": "none"}, "caveat": "Within rev-vdW-DF2's window, a long dose of the precursor by itself favours solid C. It might go on decomposing on that solid, which the model can't show, so a real window may end far lower.", "solids_within_a_cycle": "At 375 °C rev-vdW-DF2 favours solid C after Ru(dmbd)(CO)3, by 1.12 eV an atom. The model keeps such atoms on top, for another dose to remove, so a real film may be less pure, or that solid.", "self-limited growth, without the window's other conditions": {"rev-vdW-DF2": "300 to 400 °C", "r²SCAN+rVV10": "325 to 400 °C", "optB88-vdW": "275 to 400 °C", "RPBE": "300 to 400 °C"}}}